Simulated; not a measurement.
{"material": "Au₇Ga₂ with Pb on 1 of 6 Ga sites", "family": "alloyed compounds of solder joints and wire bonds", "design": {"compound": "Au7Ga2", "pad_additive": "none", "pad_percent": 30, "solder_additive": "Pb", "solder_percent": 20}, "formula": "Au21Ga5Pb", "started_from": "a measured structure of the plain compound (Frank, Journal of the Less Common Metals, 1971; Crystallography Open Database 1510585)", "space_group_of_that_start": "P-62m", "method": "r²SCAN, at 0 K, with the cell and atoms relaxed and without spin–orbit coupling", "check_against_measurements": {"summary": "For plain compounds the change of volume passed its check against diffraction, where differences between two missed by 1.6 percentage points (root mean square, 106 crystals), or 2.1 for those of Fe and Co (19). So did an additive's effect on it in alloys without Fe or Co, missing by 0.8 in 10 series. The heat was compared with calorimetry on 52 crystals, and on 11 additions, whose effects it missed by 3.7 kJ for each mole of atoms, against a bar of 2.5, and the energy above rivals is unchecked.", "properties": {"change of volume": {"bar": "missed, with an error in an additive's effect of 1.01 percentage points in alloys with Fe or Co, the only ones that missed, against a bar of 1 and 1.7 for predicting no change", "least_change_taken_as_resolved": "2.2 percentage points"}, "heat of reaction": {"bar": "missed, with an error in a change of 11 kJ for each mole of atoms, against a bar of 8 and 27 for predicting no change", "least_change_taken_as_resolved": "11.1 kJ/mol of atoms"}}}, "warnings": "The compound is in the lowest of the ordered structures that were tried, which isn't always the one that is known, and it may form only when hot or under pressure. Most measured compounds of Cu, Ni, Fe and Co give out more heat than is calculated, so a positive heat needn't mean that one doesn't form. The rivals are the elements and a list of binary compounds, calculated in the same way, with no solid solutions or ternary compounds. Phonons aren't tested.", "volume_change_on_forming_from_the_solid_elements_percent": -3.64, "heat_of_formation_kJ_per_mole_of_atoms": -5.26, "energy_above_its_rivals_kJ_per_mole_of_atoms": 3.21, "rivals_lowest_mixture_by_shares_of_the_atoms": {"Au": 0.519, "Au2Pb": 0.111, "AuGa": 0.37}, "largest_move_of_an_atom_on_relaxing_angstrom": 0.69, "largest_strain_of_the_cells_shape_percent": 0.2, "passes_the_test_of_stability": false, "test_of_stability": "On relaxing, no atom moves by over 0.6 Å and the cell's shape strains by at most 12%. The crystal also lies at most 5 kJ for each mole of atoms above its rivals, or, if the compound without additives already lies above its own rivals, at most 5 kJ more than that.", "volume_cubic_angstrom_per_atom": 17.681, "density_g_per_cm3": 16.321, "structure_before_relaxing": {"cell_angstrom": [[7.8862, 0.0, 0.0], [-3.9431, 6.8297, 0.0], [0.0, 0.0, 8.9348]], "symbols": ["Au", "Au", "Au", "Au", "Au", "Au", "Au", "Au", "Au", "Au", "Au", "Au", "Au", "Au", "Au", "Au", "Au", "Au", "Au", "Au", "Au", "Ga", "Ga", "Ga", "Ga", "Ga", "Pb"], "fractional_positions": [[0.0, 0.0, 0.0], [0.33333, 0.66667, 0.5], [0.66667, 0.33333, 0.5], [0.369, 0.0, 0.0], [0.631, 0.631, 0.0], [-0.0, 0.369, 0.0], [0.722, 0.0, 0.5], [0.278, 0.278, 0.5], [-0.0, 0.722, 0.5], [0.363, 0.0, 0.332], [0.637, 0.637, 0.668], [-0.0, 0.363, 0.332], [0.363, 0.0, 0.668], [0.637, 0.637, 0.332], [-0.0, 0.363, 0.668], [0.688, 0.0, 0.17], [0.312, 0.312, 0.83], [-0.0, 0.688, 0.17], [0.688, 0.0, 0.83], [0.312, 0.312, 0.17], [-0.0, 0.688, 0.83], [0.0, 0.0, 0.314], [0.0, 0.0, 0.686], [0.33333, 0.66667, 0.175], [0.33333, 0.66667, 0.825], [0.66667, 0.33333, 0.175], [0.66667, 0.33333, 0.825]]}, "structure_after_relaxing": {"cell_angstrom": [[7.8717, -0.0, 0.0], [-3.9358, 6.8171, -0.0], [0.0, -0.0, 8.8963]], "symbols": ["Au", "Au", "Au", "Au", "Au", "Au", "Au", "Au", "Au", "Au", "Au", "Au", "Au", "Au", "Au", "Au", "Au", "Au", "Au", "Au", "Au", "Ga", "Ga", "Ga", "Ga", "Ga", "Pb"], "fractional_positions": [[0.0, 0.0, -0.00138], [0.33333, 0.66667, 0.49303], [0.66667, 0.33333, 0.53882], [0.3327, -0.07339, 0.00263], [0.59391, 0.6673, 0.00263], [0.07339, 0.40609, 0.00263], [0.7266, 0.00588, 0.48893], [0.27928, 0.2734, 0.48893], [-0.00588, 0.72072, 0.48893], [0.34596, -0.00719, 0.32432], [0.64078, 0.64267, 0.66585], [0.00719, 0.35315, 0.32432], [0.35733, -0.00189, 0.66585], [0.64685, 0.65404, 0.32432], [0.00189, 0.35922, 0.66585], [0.69293, 0.03416, 0.15613], [0.3006, 0.30787, 0.81243], [-0.03416, 0.65877, 0.15613], [0.69213, -0.00727, 0.81243], [0.34123, 0.30707, 0.15613], [0.00727, 0.6994, 0.81243], [0.0, 0.0, 0.29665], [0.0, -0.0, 0.67799], [0.33333, 0.66667, 0.19962], [0.33333, 0.66667, 0.7948], [0.66667, 0.33333, 0.25216], [0.66667, 0.33333, 0.89745]]}, "additives_sites": "One ordered arrangement, the lowest that the learned potential PET-MAD found on relaxing candidates. It also gave the starting volume.", "unused_percentage": "Where the design's additive is \"none\", nothing is added, and the percentage beside it has no effect.", "run_times": ["search of arrangements with the learned potential PET-MAD (27 atoms): 23 s on 16 vCPUs (Intel Xeon).", "r²SCAN relaxation of the cell, 2 runs (27 atoms): 432 to 1,029 s each on 16 vCPUs (AMD EPYC, Intel Xeon).", "r²SCAN bands in the DFT code (27 atoms): 192 s on 16 vCPUs (Intel Xeon)."]}